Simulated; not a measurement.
{"formula": "Y[B(OH)4](SO4)·2H2O", "space_group": "P-1", "property": "spin–orbit splittings at the band edges", "method": {"name": "r²SCAN with spin–orbit coupling", "program": "dft", "known_error": "In our tests on 11 semiconductors with no atom heavier than tellurium, r²SCAN's split-off energies were typically 5% under the measured ones (in Carrier and Wei, arXiv:cond-mat/0403409), while its gaps are usually too narrow, and its spin splittings have had only one test against measurement (Sakano et al., arXiv:1205.3005)."}, "notes": ["The bands, and so the gap, were made self-consistent with spin–orbit coupling, with no atom moved.", "The crystal has an inversion, which with time reversal keeps every level twofold, so no band's spins are split.", "Coordinates of k are in the reciprocal axes of the conventional cell.", "The remaining notes are on the crystal's structure and ground state.", "The gap in r²SCAN+rVV10 is typically 20 to 30% too narrow, by our tests."], "structure": {"cell": {"a": 5.919, "b": 6.806, "c": 9.979, "alpha": 80.08, "beta": 76.42, "gamma": 88.35}, "sites": [["Y", "2i", 0.0824, 0.3206, 0.2805], ["H", "2i", 0.1838, 0.8024, 0.1169], ["H", "2i", 0.2152, 0.7347, 0.9125], ["H", "2i", 0.2386, 0.4085, 0.962], ["H", "2i", 0.2659, 0.0034, 0.0191], ["H", "2i", 0.4165, 0.7181, 0.5203], ["H", "2i", 0.428, 0.2674, 0.0135], ["H", "2i", 0.4694, 0.6192, 0.2878], ["H", "2i", 0.5012, 0.0365, 0.302], ["B", "2i", 0.4139, 0.6628, 0.7307], ["S", "2i", 0.127, 0.2018, 0.6504], ["O", "2i", 0.016, 0.34, 0.7463], ["O", "2i", 0.0189, 0.0041, 0.7095], ["O", "2i", 0.0834, 0.2724, 0.5114], ["O", "2i", 0.2054, 0.638, 0.8508], ["O", "2i", 0.2633, 0.3018, 0.0375], ["O", "2i", 0.2877, 0.8604, 0.0279], ["O", "2i", 0.3112, 0.6743, 0.6108], ["O", "2i", 0.3797, 0.1934, 0.643], ["O", "2i", 0.4246, 0.5033, 0.2549], ["O", "2i", 0.441, 0.1671, 0.2713]], "relaxed_in": "r²SCAN+rVV10", "starting_structure": "a calculated one from the Open Quantum Materials Database"}, "values": {"r²SCAN_gap_without_the_coupling_eV": 6.24, "r²SCAN_gap_with_the_coupling_eV": 6.24, "valence_top_at": "zone-boundary point k = (0.5, 0, 0)", "conduction_bottom_at": "Γ", "valence_spin_splitting_meV": 0, "valence_spin_splitting_coefficient_α_eV_Å": 0, "conduction_spin_splitting_meV": 0, "conduction_spin_splitting_coefficient_α_eV_Å": 0}, "ground_state": {"method": "r²SCAN+rVV10", "program": "dft", "energy_above_hull_meV_per_atom": 0, "magnetic_order": "none"}, "notes_on_the_results": {"notes": ["Without the coupling, neither edge is a threefold level that lies clear of the other bands, so no split-off energy is given."]}, "run_times": {"this_property": ["r²SCAN single point, 2 runs (42 atoms): 8 s (24 k-points) and 35 s (120 k-points) on 16 vCPUs (Intel Xeon).", "r²SCAN single point with band energies, 2 runs (42 atoms, 24 k-points): 10 s (bands at 14 k-points) and 20 s (bands at 105 k-points) on 16 vCPUs (Intel Xeon).", "r²SCAN+SOC single point with band energies (42 atoms, 24 k-points, with a search for the band edges over many further k-points): 19 s on 16 vCPUs (AMD EPYC).", "Together these used 25 vCPU-minutes."]}}